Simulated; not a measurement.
{"material": "CrP₂ on AlGaSb₂(110)", "family": "metallic compounds on III–V and II–VI semiconductors", "design": {"semiconductor": "AlGaSb2", "face": "(110)", "contact": "CrP2"}, "name": "CrP₂ on AlGaSb₂(110)", "semiconductor": "AlGaSb2", "semiconductor_face": "(110)", "contact": "CrP2", "contact_structure": "relaxed from COD 2107004", "contact_space_group": "C2/m", "spin": "none, so any magnetic order is left out", "terminating_element": null, "segregated_element": null, "method": "Periodic cells of alternating semiconductor and contact, each with two interfaces and its own orientation of the contact, which takes the strain. The learned potential PET-MAD chose each cell's endings and arrangement. Our DFT code then relaxed all but the semiconductor's middle in r²SCAN (PAW, 480 eV). A barrier joins r²SCAN's Fermi level to the bulk's HSE06 band edges through the electrostatic potential in that middle, with spin–orbit coupling in the valence edge. It and the interface energy are means of the cell's two interfaces. The interface energy is against the bulk semiconductor and the strained contact, whose strain energy is the learned potential's, at the chemical potentials given, which are in the middle of any range that is left free, and against the pure element for any added atoms. That with no reservoir has each cell at the potentials that favour it least, of those that the two crystals allow with the difference between the two mixed elements held as given. A relaxation has settled once its forces are under 0.12 eV/Å and the next step promises under 0.03 eV, or once they are under 0.35 eV/Å and two steps have gained under 0.03 eV.", "check_against_measurements": {"summary": "This method failed its comparison with measurements on such contacts. Against 47 published barriers of cleanly laid contacts on III–V crystals, nearly all pure metals and two on an antimony-covered face, it was 0.30 eV off (root mean square), and 0.19 eV too low on average. The difference between two contacts on one crystal was 0.22 eV off, which is worse than the 0.17 eV of predicting none, though the difference between two semiconductors under one metal did beat that. These compounds, the ordered alloys and interface energies are unchecked. So these values are this method's, and aren't known to be a real contact's.", "properties": {}}, "notes": ["every interface is clean and at 0 K; the search lets the outer 3 to 4 Å of each crystal mix, which for a reactive metal can take up most or all of the contact, as that may be only 11 Å thick", "the search is short and can miss the lowest arrangement, and the barriers have no image lowering or band bending", "the k-mesh is shifted to leave out the zone's centre, so states at a band's very edge aren't sampled; a negative barrier means that the Fermi level lies in the band, and its size is rough", "VASP supplied the band edges' small steps from the k-mesh to the true extrema, and the spin–orbit shift", "the two mixed elements' chemical potentials differ as the energies of formation of AlSb and GaSb do, or as nearly as the contact allows", "AlGaSb₂ is an ordered crystal, which stands for the alloy with equal parts", "a parent compound's calculated gap is 0.2 to 0.4 eV too narrow, so this crystal's is probably narrower than the real alloy's"], "caution": "Some of these results are doubtful; see the notes after them.", "electron_barrier_eV": 0.41, "hole_barrier_eV": 0.43, "hse06_band_gap_eV": 0.85, "interface_energy_J_per_m2": 1.2, "interface_energy_with_no_reservoir_J_per_m2": 1.26, "values_are": "means over the cells", "cells_without_a_result": 0, "barrier_standard_error_eV": 0.08, "barrier_standard_error_is": "from the difference between a cell's two interfaces", "chemical_potentials_against_the_elements_eV": {"Al": -0.3, "Ga": -0.23, "Sb": -0.23, "Cr": -0.66, "P": -0.33}, "cells": [{"contact_face": "(20-1)", "contact_strains_percent": [-0.3, -3.4], "area_angstrom2": 53.6, "formula": "Al12Cr24Ga12P48Sb24", "electron_barrier_eV": 0.48, "hole_barrier_eV": 0.37, "interface_energy_J_per_m2": 0.96, "rough_electron_barriers_at_the_semiconductors_upper_and_lower_faces_from_the_field_in_its_middle_eV": [0.53, 0.42], "k_mesh": [4, 4, 1], "largest_force_eV_per_angstrom": 0.09, "relaxation_settled": true, "thickest_mixed_layer_angstrom": 0.0, "contact_atoms": 72, "contact_atoms_over_3.6_angstrom_from_the_semiconductors": 59, "structure_from_the_learned_potential": {"lattice_angstrom": [[4.358, 6.152, 0.0], [-4.358, 6.152, 0.0], [2.172, 0.652, 43.026]], "species": ["P", "P", "P", "P", "P", "P", "Cr", "Cr", "Cr", "Cr", "Cr", "Cr", "P", "P", "P", "P", "P", "P", "Ga", "Ga", "Sb", "Sb", "Sb", "Sb", "Al", "Al", "Ga", "Ga", "Sb", "Sb", "Sb", "Al", "Sb", "Al", "Ga", "Sb", "Ga", "Sb", "Sb", "Al", "Sb", "Al", "Ga", "Sb", "Ga", "Sb", "Sb", "Al", "Sb", "Al", "Ga", "Sb", "Ga", "Sb", "Sb", "Sb", "Al", "Al", "Sb", "Ga", "Ga", "Sb", "Sb", "Sb", "Al", "Al", "P", "P", "P", "P", "P", "P", "Cr", "Cr", "Cr", "Cr", "Cr", "Cr", "P", "P", "P", "P", "P", "P", "P", "P", "P", "P", "P", "P", "Cr", "Cr", "Cr", "Cr", "Cr", "Cr", "P", "P", "P", "P", "P", "P", "P", "P", "P", "P", "P", "P", "Cr", "Cr", "Cr", "Cr", "Cr", "Cr", "P", "P", "P", "P", "P", "P"], "cartesian_positions_angstrom": [[1.467, 9.042, -16.684], [-1.448, 9.041, -16.685], [0.009, 2.889, -16.665], [1.455, 5.616, -16.346], [-1.438, 5.617, -16.345], [0.008, 11.766, -16.345], [-2.894, 7.304, -15.888], [2.908, 7.304, -15.889], [0.008, 7.285, -15.81], [0.008, 9.861, -15.102], [-1.443, 3.745, -15.073], [1.46, 3.744, -15.075], [-2.934, 5.356, -14.266], [2.945, 5.355, -14.268], [0.009, 2.125, -14.212], [1.51, 8.309, -14.192], [-1.49, 8.309, -14.193], [0.006, 5.341, -14.155], [0.013, 0.159, -12.323], [0.004, 5.94, -11.836], [2.027, 7.576, -11.762], [-2.008, 7.587, -11.761], [0.005, 10.95, -9.933], [0.001, 4.44, -9.718], [2.052, 9.296, -9.739], [-2.047, 9.303, -9.738], [0.004, 12.326, -7.645], [0.003, 6.119, -7.628], [2.152, 7.682, -7.626], [-2.143, 7.684, -7.626], [0.0, 10.772, -5.448], [2.179, 3.076, -5.448], [0.0, 4.62, -5.448], [-2.179, 3.076, -5.448], [4.358, 6.152, -3.269], [-2.179, 7.684, -3.269], [0.0, 6.152, -3.269], [2.179, 7.684, -3.269], [0.0, 10.772, -1.09], [2.179, 3.076, -1.09], [0.0, 4.62, -1.09], [-2.179, 3.076, -1.09], [4.358, 6.152, 1.09], [-2.179, 7.684, 1.09], [0.0, 6.152, 1.09], [2.179, 7.684, 1.09], [0.0, 10.772, 3.269], [2.179, 3.076, 3.269], [0.0, 4.62, 3.269], [-2.179, 3.076, 3.269], [4.358, 6.152, 5.448], [-2.179, 7.684, 5.448], [0.0, 6.152, 5.448], [2.179, 7.684, 5.448], [0.028, 10.745, 7.608], [-0.032, 4.594, 7.609], [2.177, 9.183, 7.631], [-2.182, 9.224, 7.677], [2.175, 7.479, 9.694], [-4.214, 6.223, 9.709], [-0.156, 6.223, 9.711], [-2.184, 7.883, 10.001], [0.139, 10.618, 11.689], [-0.136, 4.466, 11.689], [2.18, 9.0, 11.797], [2.18, 3.271, 12.455], [2.182, 8.273, 14.079], [0.764, 2.069, 14.11], [-0.759, 8.222, 14.111], [-0.704, 5.042, 14.154], [0.706, 11.193, 14.155], [2.18, 5.064, 14.244], [-2.177, 6.633, 15.018], [3.632, 6.667, 15.018], [0.728, 6.669, 15.019], [-0.717, 3.096, 15.775], [0.718, 9.249, 15.776], [-2.179, 9.231, 15.842], [0.731, 4.774, 16.298], [-0.729, 10.926, 16.298], [-2.178, 4.766, 16.311], [-0.727, 7.505, 16.614], [0.732, 1.353, 16.614], [2.182, 7.516, 16.614], [-0.721, 2.688, 18.215], [-2.176, 8.844, 18.228], [0.727, 8.84, 18.215], [0.727, 5.376, 18.426], [3.635, 5.376, 18.426], [-2.177, 5.373, 18.424], [-0.724, 7.079, 18.988], [2.18, 7.081, 18.984], [-3.632, 7.079, 18.988], [0.726, 3.533, 19.907], [-0.726, 9.686, 19.907], [-2.179, 3.532, 19.903], [-0.725, 5.228, 20.433], [2.18, 5.23, 20.435], [-3.63, 5.228, 20.433], [0.729, 7.923, 20.665], [-0.725, 1.771, 20.665], [-2.177, 7.922, 20.666], [0.729, 3.121, 22.304], [-0.723, 9.273, 22.304], [-2.176, 3.119, 22.305], [2.181, 5.814, 22.542], [-3.631, 5.812, 22.54], [-0.723, 5.812, 22.54], [0.727, 7.51, 23.062], [-0.726, 1.358, 23.061], [-2.178, 7.509, 23.057], [2.179, 3.963, 23.976], [0.727, 10.115, 23.978], [-0.727, 3.963, 23.978], [0.73, 5.666, 24.552], [3.63, 5.666, 24.551], [-2.178, 5.666, 24.54], [2.182, 8.353, 24.757], [0.733, 2.195, 24.749], [-0.728, 8.348, 24.749]]}, "structure_relaxed_in_r2scan": {"lattice_angstrom": [[4.358, 6.152, 0.0], [-4.358, 6.152, 0.0], [2.176, 0.615, 42.976]], "species": ["P", "P", "P", "P", "P", "P", "Cr", "Cr", "Cr", "Cr", "Cr", "Cr", "P", "P", "P", "P", "P", "P", "Ga", "Ga", "Sb", "Sb", "Sb", "Sb", "Al", "Al", "Ga", "Ga", "Sb", "Sb", "Sb", "Al", "Sb", "Al", "Ga", "Sb", "Ga", "Sb", "Sb", "Al", "Sb", "Al", "Ga", "Sb", "Ga", "Sb", "Sb", "Al", "Sb", "Al", "Ga", "Sb", "Ga", "Sb", "Sb", "Sb", "Al", "Al", "Sb", "Ga", "Ga", "Sb", "Sb", "Sb", "Al", "Al", "P", "P", "P", "P", "P", "P", "Cr", "Cr", "Cr", "Cr", "Cr", "Cr", "P", "P", "P", "P", "P", "P", "P", "P", "P", "P", "P", "P", "Cr", "Cr", "Cr", "Cr", "Cr", "Cr", "P", "P", "P", "P", "P", "P", "P", "P", "P", "P", "P", "P", "Cr", "Cr", "Cr", "Cr", "Cr", "Cr", "P", "P", "P", "P", "P", "P"], "cartesian_positions_angstrom": [[1.454, 9.023, -16.657], [-1.444, 9.023, -16.657], [0.005, 2.881, -16.654], [1.464, 5.581, -16.305], [-1.454, 5.581, -16.305], [0.005, 11.736, -16.311], [-2.898, 7.289, -15.844], [2.908, 7.289, -15.844], [0.005, 7.248, -15.718], [0.005, 9.831, -15.079], [-1.445, 3.706, -15.054], [1.455, 3.706, -15.054], [-2.931, 5.356, -14.278], [2.942, 5.356, -14.278], [0.005, 2.024, -14.187], [1.508, 8.239, -14.152], [-1.498, 8.24, -14.152], [0.005, 5.341, -14.179], [0.005, 0.254, -12.33], [0.005, 5.864, -11.841], [1.989, 7.553, -11.707], [-1.98, 7.553, -11.706], [0.002, 11.006, -9.95], [0.002, 4.414, -9.698], [2.022, 9.319, -9.726], [-2.018, 9.318, -9.726], [0.002, 12.33, -7.652], [0.002, 6.117, -7.63], [2.145, 7.684, -7.627], [-2.142, 7.684, -7.627], [0.0, 10.772, -5.448], [2.179, 3.076, -5.448], [0.0, 4.62, -5.448], [-2.179, 3.076, -5.448], [4.358, 6.152, -3.269], [-2.179, 7.684, -3.269], [0.0, 6.152, -3.269], [2.179, 7.684, -3.269], [0.0, 10.772, -1.09], [2.179, 3.076, -1.09], [0.0, 4.62, -1.09], [-2.179, 3.076, -1.09], [4.358, 6.152, 1.09], [-2.179, 7.684, 1.09], [0.0, 6.152, 1.09], [2.179, 7.684, 1.09], [0.0, 10.772, 3.269], [2.179, 3.076, 3.269], [0.0, 4.62, 3.269], [-2.179, 3.076, 3.269], [4.358, 6.152, 5.448], [-2.179, 7.684, 5.448], [0.0, 6.152, 5.448], [2.179, 7.684, 5.448], [0.034, 10.785, 7.617], [-0.034, 4.633, 7.617], [2.179, 9.206, 7.624], [-2.179, 9.271, 7.649], [2.179, 7.528, 9.7], [-4.218, 6.271, 9.707], [-0.14, 6.271, 9.708], [-2.179, 7.928, 9.951], [0.116, 10.685, 11.694], [-0.112, 4.533, 11.694], [2.18, 9.06, 11.799], [2.181, 3.26, 12.326], [2.181, 8.339, 14.108], [0.802, 2.109, 14.086], [-0.798, 8.261, 14.086], [-0.719, 5.037, 14.206], [0.723, 11.189, 14.206], [2.181, 5.016, 14.318], [-2.177, 6.647, 15.075], [3.636, 6.675, 15.04], [0.726, 6.675, 15.04], [-0.716, 3.095, 15.746], [0.721, 9.247, 15.746], [-2.177, 9.213, 15.85], [0.737, 4.778, 16.293], [-0.733, 10.93, 16.293], [-2.177, 4.768, 16.313], [-0.71, 7.484, 16.643], [0.714, 1.332, 16.643], [2.181, 7.507, 16.635], [-0.722, 2.684, 18.226], [-2.177, 8.847, 18.231], [0.727, 8.836, 18.226], [0.728, 5.353, 18.424], [3.634, 5.353, 18.424], [-2.177, 5.352, 18.429], [-0.72, 7.062, 19.002], [2.181, 7.062, 18.997], [-3.634, 7.062, 19.002], [0.728, 3.523, 19.894], [-0.724, 9.676, 19.894], [-2.177, 3.519, 19.895], [-0.724, 5.219, 20.426], [2.182, 5.222, 20.428], [-3.629, 5.219, 20.426], [0.728, 7.894, 20.666], [-0.724, 1.742, 20.666], [-2.177, 7.891, 20.668], [0.728, 3.092, 22.294], [-0.724, 9.244, 22.294], [-2.177, 3.086, 22.297], [2.182, 5.762, 22.538], [-3.631, 5.761, 22.534], [-0.722, 5.761, 22.534], [0.729, 7.46, 23.067], [-0.724, 1.308, 23.067], [-2.177, 7.46, 23.062], [2.182, 3.919, 23.959], [0.731, 10.072, 23.96], [-0.726, 3.92, 23.96], [0.729, 5.627, 24.539], [3.634, 5.627, 24.539], [-2.177, 5.63, 24.527], [2.182, 8.299, 24.738], [0.73, 2.137, 24.73], [-0.726, 8.289, 24.73]]}}, {"contact_face": "(11-1)", "contact_strains_percent": [0.6, -3.2], "area_angstrom2": 53.6, "formula": "Al15Cr20Ga12P40Sb25", "electron_barrier_eV": 0.24, "hole_barrier_eV": 0.61, "interface_energy_J_per_m2": 1.28, "rough_electron_barriers_at_the_semiconductors_upper_and_lower_faces_from_the_field_in_its_middle_eV": [0.5, -0.02], "k_mesh": [4, 4, 1], "largest_force_eV_per_angstrom": 0.091, "relaxation_settled": true, "thickest_mixed_layer_angstrom": 0.0, "contact_atoms": 60, "contact_atoms_over_3.6_angstrom_from_the_semiconductors": 36, "structure_from_the_learned_potential": {"lattice_angstrom": [[4.358, 6.152, 0.0], [-4.358, 6.152, 0.0], [0.868, 1.715, 42.138]], "species": ["P", "P", "P", "P", "P", "P", "P", "P", "Cr", "Cr", "Cr", "Cr", "P", "P", "P", "P", "Al", "Al", "Sb", "Sb", "Sb", "Sb", "Ga", "Ga", "Al", "Al", "Sb", "Sb", "Sb", "Sb", "Ga", "Ga", "Sb", "Al", "Sb", "Al", "Ga", "Sb", "Ga", "Sb", "Sb", "Al", "Sb", "Al", "Ga", "Sb", "Ga", "Sb", "Sb", "Al", "Sb", "Al", "Ga", "Sb", "Ga", "Sb", "Al", "Al", "Sb", "Sb", "Ga", "Sb", "Sb", "Ga", "Sb", "Al", "Al", "Al", "P", "P", "P", "P", "Cr", "Cr", "Cr", "Cr", "P", "P", "P", "P", "P", "P", "P", "P", "Cr", "Cr", "Cr", "Cr", "P", "P", "P", "P", "P", "P", "P", "P", "Cr", "Cr", "Cr", "Cr", "P", "P", "P", "P", "P", "P", "P", "P", "Cr", "Cr", "Cr", "Cr"], "cartesian_positions_angstrom": [[3.448, 6.536, -18.655], [-0.91, 6.536, -18.655], [1.347, 10.357, -18.362], [1.349, 4.205, -18.364], [-1.007, 9.82, -17.697], [-1.008, 3.668, -17.698], [-3.102, 7.489, -17.495], [1.256, 7.488, -17.496], [0.223, 11.55, -16.773], [0.224, 5.396, -16.774], [-0.886, 1.674, -16.744], [-0.886, 7.825, -16.744], [2.411, 6.039, -15.828], [-1.947, 6.037, -15.828], [0.39, 3.199, -15.524], [0.39, 9.351, -15.525], [-1.974, 8.492, -14.594], [2.383, 8.494, -14.594], [-0.828, 10.942, -13.955], [-0.827, 4.791, -13.955], [-2.154, 7.71, -12.031], [2.205, 7.712, -12.032], [0.04, 6.22, -11.846], [-4.32, 6.219, -11.846], [2.175, 3.098, -9.831], [2.175, 9.249, -9.83], [0.001, 10.764, -9.762], [-0.001, 4.612, -9.762], [2.184, 7.703, -7.654], [-2.174, 7.702, -7.656], [0.004, 12.327, -7.596], [0.004, 6.175, -7.596], [0.0, 10.772, -5.448], [2.179, 3.076, -5.448], [0.0, 4.62, -5.448], [-2.179, 3.076, -5.448], [4.358, 6.152, -3.269], [-2.179, 7.684, -3.269], [0.0, 6.152, -3.269], [2.179, 7.684, -3.269], [0.0, 10.772, -1.09], [2.179, 3.076, -1.09], [0.0, 4.62, -1.09], [-2.179, 3.076, -1.09], [4.358, 6.152, 1.09], [-2.179, 7.684, 1.09], [0.0, 6.152, 1.09], [2.179, 7.684, 1.09], [0.0, 10.772, 3.269], [2.179, 3.076, 3.269], [0.0, 4.62, 3.269], [-2.179, 3.076, 3.269], [4.358, 6.152, 5.448], [-2.179, 7.684, 5.448], [0.0, 6.152, 5.448], [2.179, 7.684, 5.448], [2.163, 3.107, 7.596], [2.179, 9.249, 7.606], [-0.005, 10.756, 7.619], [-0.009, 4.616, 7.638], [0.041, 0.147, 9.661], [-2.092, 7.693, 9.727], [2.131, 7.672, 9.743], [0.016, 6.069, 9.857], [-0.166, 11.076, 12.055], [-0.167, 5.181, 12.18], [-2.363, 8.088, 12.333], [2.067, 8.084, 12.36], [-0.129, 2.87, 12.694], [-0.148, 8.291, 13.206], [2.118, 5.887, 13.418], [-2.222, 5.884, 13.425], [0.966, 10.071, 14.286], [0.982, 4.025, 14.368], [-0.051, 0.088, 14.519], [-0.076, 6.284, 14.611], [-1.166, 10.427, 15.181], [-1.178, 4.274, 15.182], [1.058, 1.965, 15.32], [1.093, 8.09, 15.394], [3.131, 7.55, 15.992], [-1.299, 7.562, 16.035], [-3.323, 5.193, 16.28], [1.042, 5.221, 16.355], [-0.068, 3.178, 16.999], [-0.067, 9.322, 17.004], [-1.157, 5.604, 17.26], [3.219, 5.606, 17.252], [2.116, 3.577, 17.956], [-2.24, 3.576, 17.951], [0.018, 7.372, 18.193], [0.022, 1.224, 18.178], [2.036, 6.832, 18.824], [-2.327, 6.831, 18.824], [-0.05, 10.62, 19.056], [-0.055, 4.466, 19.062], [-1.151, 2.44, 19.778], [-1.151, 8.592, 19.779], [-2.237, 4.874, 20.021], [2.121, 4.873, 20.019], [1.025, 2.854, 20.742], [1.025, 9.008, 20.741], [-1.061, 6.632, 20.972], [3.298, 6.632, 20.969], [0.952, 6.094, 21.612], [-3.406, 6.094, 21.612], [-1.141, 9.891, 21.85], [-1.141, 3.739, 21.851], [2.126, 7.858, 22.541], [-2.233, 7.858, 22.542], [1.04, 10.302, 22.787], [1.041, 4.15, 22.787]]}, "structure_relaxed_in_r2scan": {"lattice_angstrom": [[4.358, 6.152, 0.0], [-4.358, 6.152, 0.0], [0.984, 1.718, 42.072]], "species": ["P", "P", "P", "P", "P", "P", "P", "P", "Cr", "Cr", "Cr", "Cr", "P", "P", "P", "P", "Al", "Al", "Sb", "Sb", "Sb", "Sb", "Ga", "Ga", "Al", "Al", "Sb", "Sb", "Sb", "Sb", "Ga", "Ga", "Sb", "Al", "Sb", "Al", "Ga", "Sb", "Ga", "Sb", "Sb", "Al", "Sb", "Al", "Ga", "Sb", "Ga", "Sb", "Sb", "Al", "Sb", "Al", "Ga", "Sb", "Ga", "Sb", "Al", "Al", "Sb", "Sb", "Ga", "Sb", "Sb", "Ga", "Sb", "Al", "Al", "Al", "P", "P", "P", "P", "Cr", "Cr", "Cr", "Cr", "P", "P", "P", "P", "P", "P", "P", "P", "Cr", "Cr", "Cr", "Cr", "P", "P", "P", "P", "P", "P", "P", "P", "Cr", "Cr", "Cr", "Cr", "P", "P", "P", "P", "P", "P", "P", "P", "Cr", "Cr", "Cr", "Cr"], "cartesian_positions_angstrom": [[3.408, 6.572, -18.686], [-0.949, 6.573, -18.688], [1.298, 10.377, -18.333], [1.299, 4.225, -18.333], [-1.05, 9.852, -17.659], [-1.05, 3.7, -17.659], [-3.156, 7.466, -17.493], [1.202, 7.467, -17.494], [0.242, 11.539, -16.656], [0.242, 5.388, -16.657], [-0.944, 1.675, -16.758], [-0.943, 7.826, -16.758], [2.39, 6.042, -15.8], [-1.969, 6.042, -15.799], [0.367, 3.192, -15.547], [0.367, 9.343, -15.547], [-1.977, 8.51, -14.6], [2.381, 8.51, -14.6], [-0.788, 10.95, -13.927], [-0.788, 4.797, -13.926], [-2.099, 7.706, -12.026], [2.26, 7.706, -12.026], [0.099, 6.216, -11.834], [-4.26, 6.215, -11.834], [2.192, 3.088, -9.834], [2.192, 9.24, -9.834], [0.017, 10.764, -9.754], [0.017, 4.612, -9.754], [2.191, 7.695, -7.651], [-2.167, 7.695, -7.651], [0.012, 12.314, -7.6], [0.012, 6.162, -7.6], [0.0, 10.772, -5.448], [2.179, 3.076, -5.448], [0.0, 4.62, -5.448], [-2.179, 3.076, -5.448], [4.358, 6.152, -3.269], [-2.179, 7.684, -3.269], [0.0, 6.152, -3.269], [2.179, 7.684, -3.269], [0.0, 10.772, -1.09], [2.179, 3.076, -1.09], [0.0, 4.62, -1.09], [-2.179, 3.076, -1.09], [4.358, 6.152, 1.09], [-2.179, 7.684, 1.09], [0.0, 6.152, 1.09], [2.179, 7.684, 1.09], [0.0, 10.772, 3.269], [2.179, 3.076, 3.269], [0.0, 4.62, 3.269], [-2.179, 3.076, 3.269], [4.358, 6.152, 5.448], [-2.179, 7.684, 5.448], [0.0, 6.152, 5.448], [2.179, 7.684, 5.448], [2.153, 3.119, 7.578], [2.157, 9.247, 7.619], [-0.021, 10.779, 7.621], [-0.026, 4.617, 7.616], [0.004, 0.116, 9.729], [-2.118, 7.66, 9.666], [2.106, 7.676, 9.773], [0.007, 6.032, 9.86], [-0.316, 10.974, 12.036], [-0.224, 5.136, 12.194], [-2.326, 8.106, 12.254], [2.065, 8.164, 12.401], [-0.084, 2.808, 12.747], [-0.177, 8.189, 13.279], [2.126, 5.921, 13.398], [-2.225, 5.901, 13.416], [0.964, 10.034, 14.266], [0.994, 4.028, 14.38], [-0.096, 0.11, 14.456], [-0.118, 6.248, 14.613], [-1.154, 10.4, 15.164], [-1.211, 4.242, 15.186], [1.062, 1.955, 15.335], [1.068, 8.056, 15.39], [3.116, 7.537, 15.994], [-1.307, 7.549, 16.048], [-3.368, 5.179, 16.276], [0.998, 5.206, 16.385], [-0.078, 3.153, 16.988], [-0.076, 9.307, 17.002], [-1.179, 5.594, 17.264], [3.186, 5.595, 17.249], [2.12, 3.555, 17.953], [-2.241, 3.557, 17.948], [0.015, 7.346, 18.179], [0.017, 1.193, 18.154], [2.038, 6.851, 18.813], [-2.327, 6.854, 18.813], [-0.049, 10.627, 19.041], [-0.055, 4.478, 19.05], [-1.125, 2.439, 19.74], [-1.123, 8.593, 19.75], [-2.215, 4.893, 19.989], [2.143, 4.888, 19.989], [1.07, 2.861, 20.695], [1.072, 9.016, 20.691], [-1.02, 6.628, 20.929], [3.338, 6.628, 20.924], [0.997, 6.132, 21.583], [-3.362, 6.133, 21.584], [-1.094, 9.922, 21.804], [-1.095, 3.77, 21.802], [2.189, 7.882, 22.479], [-2.17, 7.883, 22.481], [1.098, 10.33, 22.732], [1.098, 4.178, 22.732]]}}, {"contact_face": "(11-1)", "contact_strains_percent": [0.4, -3.0], "area_angstrom2": 80.4, "formula": "Al18Cr30Ga17P62Sb34", "electron_barrier_eV": 0.54, "hole_barrier_eV": 0.31, "interface_energy_J_per_m2": 1.24, "rough_electron_barriers_at_the_semiconductors_upper_and_lower_faces_from_the_field_in_its_middle_eV": [0.33, 0.75], "k_mesh": [4, 4, 1], "largest_force_eV_per_angstrom": 0.093, "relaxation_settled": true, "thickest_mixed_layer_angstrom": 1.2, "contact_atoms": 92, "contact_atoms_over_3.6_angstrom_from_the_semiconductors": 58, "structure_from_the_learned_potential": {"lattice_angstrom": [[-4.358, 6.152, 0.0], [-8.716, -6.152, 0.0], [-1.671, -3.865, 39.736]], "species": ["P", "P", "P", "P", "P", "P", "P", "P", "P", "P", "P", "P", "Cr", "Cr", "Cr", "Cr", "Cr", "Cr", "P", "P", "P", "P", "P", "Sb", "Ga", "P", "Sb", "Ga", "P", "Sb", "Al", "Sb", "Sb", "Al", "Al", "Ga", "Sb", "Ga", "Sb", "Ga", "Sb", "Sb", "Al", "Sb", "Al", "Sb", "Al", "Ga", "Sb", "Ga", "Sb", "Ga", "Sb", "Sb", "Al", "Sb", "Al", "Sb", "Al", "Ga", "Sb", "Ga", "Sb", "Ga", "Sb", "Sb", "Al", "Sb", "Al", "Sb", "Al", "Ga", "Sb", "Ga", "Sb", "Ga", "Sb", "Sb", "Al", "Al", "Sb", "Al", "Sb", "Sb", "Ga", "Ga", "Ga", "Sb", "Sb", "P", "Al", "Sb", "Sb", "Al", "Al", "P", "P", "P", "P", "P", "P", "Cr", "Cr", "Cr", "Cr", "Cr", "Cr", "P", "P", "P", "P", "P", "P", "P", "P", "P", "P", "P", "P", "Cr", "Cr", "Cr", "Cr", "Cr", "Cr", "P", "P", "P", "P", "P", "P", "P", "P", "P", "P", "P", "P", "Cr", "Cr", "Cr", "Cr", "Cr", "Cr", "P", "P", "P", "P", "P", "P", "P", "P", "P", "P", "P", "P", "Cr", "Cr", "Cr", "Cr", "Cr", "Cr"], "cartesian_positions_angstrom": [[-2.327, -0.145, -16.269], [-9.604, -2.176, -16.234], [-8.155, 1.925, -16.211], [-8.063, -4.92, -15.998], [-6.605, -0.757, -15.915], [-5.214, 3.246, -15.922], [-6.897, -3.184, -15.338], [-4.026, 4.975, -15.314], [-5.413, 0.939, -15.148], [-2.451, 2.23, -15.102], [-9.791, 0.174, -15.055], [-3.96, -1.855, -15.05], [-0.87, 0.559, -14.497], [-8.182, -1.495, -14.436], [-6.798, 2.616, -14.361], [-3.456, 0.304, -14.33], [-10.862, -1.763, -14.284], [-9.367, 2.38, -14.261], [-9.361, -3.341, -13.432], [-2.081, -1.263, -13.405], [-7.951, 0.772, -13.364], [-11.981, -0.06, -13.139], [-6.322, -2.167, -13.126], [-3.646, 2.433, -12.636], [-4.875, -0.343, -12.305], [-6.422, 1.599, -12.057], [-10.526, 1.712, -11.916], [-0.747, -0.308, -11.698], [-10.07, -4.169, -11.482], [-8.64, -1.119, -9.976], [-6.633, 2.889, -9.959], [-4.331, -1.53, -9.899], [-4.392, 4.401, -9.66], [-6.648, -2.856, -9.649], [-10.585, -2.811, -9.602], [-4.357, -0.001, -7.68], [-6.552, 1.532, -7.642], [-8.71, -0.007, -7.628], [-2.165, 1.55, -7.635], [-4.384, 6.138, -7.62], [-10.918, 1.535, -7.625], [-8.716, -1.532, -5.448], [-10.896, -3.076, -5.448], [-4.358, -1.532, -5.448], [-6.537, -3.076, -5.448], [-4.358, 4.62, -5.448], [-6.537, 3.076, -5.448], [-8.716, 0.0, -3.269], [-2.179, 1.532, -3.269], [-4.358, 0.0, -3.269], [-10.896, 1.532, -3.269], [0.0, 0.0, -3.269], [-6.537, 1.532, -3.269], [-8.716, -1.532, -1.09], [-10.896, -3.076, -1.09], [-4.358, -1.532, -1.09], [-6.537, -3.076, -1.09], [-4.358, 4.62, -1.09], [-6.537, 3.076, -1.09], [-8.716, 0.0, 1.09], [-2.179, 1.532, 1.09], [-4.358, 0.0, 1.09], [-10.896, 1.532, 1.09], [0.0, 0.0, 1.09], [-6.537, 1.532, 1.09], [-8.716, -1.532, 3.269], [-10.896, -3.076, 3.269], [-4.358, -1.532, 3.269], [-6.537, -3.076, 3.269], [-4.358, 4.62, 3.269], [-6.537, 3.076, 3.269], [-8.716, 0.0, 5.448], [-2.179, 1.532, 5.448], [-4.358, 0.0, 5.448], [-10.896, 1.532, 5.448], [0.0, 0.0, 5.448], [-6.537, 1.532, 5.448], [-4.351, -1.582, 7.588], [-6.515, 3.087, 7.605], [-2.22, 3.102, 7.606], [-8.73, -1.578, 7.624], [-6.534, -3.09, 7.622], [-4.371, 4.669, 7.676], [-6.505, 1.425, 9.686], [-4.342, -0.059, 9.74], [-8.727, -5.936, 9.749], [-8.695, -0.055, 9.798], [-2.263, 1.603, 9.81], [-10.806, 1.584, 9.838], [-8.202, -1.384, 11.756], [-7.089, 2.455, 11.999], [-4.116, -1.466, 12.021], [-3.846, 5.1, 12.053], [-6.766, -3.344, 12.22], [-2.637, 2.556, 12.288], [-9.758, -2.06, 13.164], [-2.623, 0.262, 13.234], [-8.988, 1.624, 13.301], [-5.343, 3.196, 13.443], [-6.969, -0.776, 13.564], [-8.205, -4.799, 13.58], [-5.422, -2.388, 14.282], [-11.061, -0.334, 14.289], [-3.915, 1.725, 14.414], [-5.073, 5.612, 14.476], [-6.65, 1.407, 14.489], [-7.954, -2.633, 14.664], [-4.991, -0.189, 15.115], [-3.463, 3.897, 15.144], [-6.421, -4.323, 15.213], [-7.854, 3.187, 15.286], [-2.011, 1.136, 15.431], [-9.242, -0.926, 15.475], [-2.291, -1.284, 15.992], [-9.544, -3.313, 16.092], [-8.091, 0.818, 16.1], [-12.363, 0.09, 16.278], [-5.146, 2.154, 16.318], [-6.524, -1.92, 16.342], [-3.561, 0.437, 17.009], [-10.825, -1.601, 17.026], [-9.371, 2.507, 17.026], [-7.668, -3.865, 17.288], [-6.213, 0.244, 17.288], [-4.775, 4.34, 17.238], [-3.235, 2.635, 17.962], [-10.487, 0.588, 17.98], [-4.65, -1.465, 17.956], [-8.948, -2.17, 18.226], [-7.496, 1.946, 18.214], [-1.689, -0.121, 18.184], [-6.308, 3.655, 18.833], [-9.22, -4.568, 18.838], [-7.765, -0.452, 18.846], [-12.046, -1.156, 19.068], [-6.236, -3.204, 19.076], [-4.767, 0.895, 19.07], [-3.226, -0.813, 19.785], [-10.496, -2.864, 19.786], [-9.046, 1.237, 19.792], [-7.348, -5.126, 20.042], [-5.889, -1.026, 20.03], [-4.434, 3.079, 20.027], [-2.889, 1.37, 20.754], [-10.163, -0.681, 20.757], [-4.349, -2.733, 20.751], [-8.622, -3.431, 20.995], [-7.168, 0.662, 20.99], [-5.704, 4.781, 20.979], [-5.975, 2.378, 21.604], [-8.886, -5.81, 21.638], [-7.431, -1.727, 21.637], [-2.988, 3.729, 21.86], [-10.271, 1.684, 21.87], [-4.46, -0.383, 21.862], [-2.893, -2.08, 22.521], [-1.446, 2.032, 22.572], [-8.725, -0.035, 22.551], [-11.378, -0.22, 22.804], [-5.562, -2.287, 22.803], [-4.11, 1.808, 22.794]]}, "structure_relaxed_in_r2scan": {"lattice_angstrom": [[-4.358, 6.152, 0.0], [-8.716, -6.152, 0.0], [-1.683, -3.806, 39.666]], "species": ["P", "P", "P", "P", "P", "P", "P", "P", "P", "P", "P", "P", "Cr", "Cr", "Cr", "Cr", "Cr", "Cr", "P", "P", "P", "P", "P", "Sb", "Ga", "P", "Sb", "Ga", "P", "Sb", "Al", "Sb", "Sb", "Al", "Al", "Ga", "Sb", "Ga", "Sb", "Ga", "Sb", "Sb", "Al", "Sb", "Al", "Sb", "Al", "Ga", "Sb", "Ga", "Sb", "Ga", "Sb", "Sb", "Al", "Sb", "Al", "Sb", "Al", "Ga", "Sb", "Ga", "Sb", "Ga", "Sb", "Sb", "Al", "Sb", "Al", "Sb", "Al", "Ga", "Sb", "Ga", "Sb", "Ga", "Sb", "Sb", "Al", "Al", "Sb", "Al", "Sb", "Sb", "Ga", "Ga", "Ga", "Sb", "Sb", "P", "Al", "Sb", "Sb", "Al", "Al", "P", "P", "P", "P", "P", "P", "Cr", "Cr", "Cr", "Cr", "Cr", "Cr", "P", "P", "P", "P", "P", "P", "P", "P", "P", "P", "P", "P", "Cr", "Cr", "Cr", "Cr", "Cr", "Cr", "P", "P", "P", "P", "P", "P", "P", "P", "P", "P", "P", "P", "Cr", "Cr", "Cr", "Cr", "Cr", "Cr", "P", "P", "P", "P", "P", "P", "P", "P", "P", "P", "P", "P", "Cr", "Cr", "Cr", "Cr", "Cr", "Cr"], "cartesian_positions_angstrom": [[-2.303, -0.103, -16.294], [-9.58, -2.156, -16.236], [-8.141, 1.948, -16.226], [-8.052, -4.913, -15.961], [-6.594, -0.762, -15.9], [-5.201, 3.256, -15.876], [-6.913, -3.162, -15.285], [-4.014, 4.995, -15.277], [-5.416, 0.954, -15.134], [-2.446, 2.239, -15.095], [-9.775, 0.182, -15.028], [-3.962, -1.86, -15.024], [-0.867, 0.6, -14.426], [-8.184, -1.452, -14.406], [-6.786, 2.651, -14.327], [-3.421, 0.298, -14.335], [-10.814, -1.753, -14.285], [-9.352, 2.379, -14.26], [-9.35, -3.299, -13.397], [-2.115, -1.294, -13.338], [-7.917, 0.785, -13.377], [-11.989, -0.066, -13.124], [-6.32, -2.181, -13.111], [-3.675, 2.482, -12.686], [-4.837, -0.327, -12.298], [-6.419, 1.593, -12.031], [-10.503, 1.693, -11.934], [-0.745, -0.33, -11.666], [-10.067, -4.204, -11.494], [-8.672, -1.13, -9.975], [-6.672, 2.866, -9.942], [-4.339, -1.515, -9.89], [-4.419, 4.368, -9.626], [-6.662, -2.853, -9.682], [-10.608, -2.848, -9.619], [-4.364, -0.01, -7.664], [-6.563, 1.512, -7.628], [-8.726, -0.014, -7.62], [-2.179, 1.537, -7.624], [-4.374, 6.152, -7.606], [-10.912, 1.542, -7.64], [-8.716, -1.532, -5.448], [-10.896, -3.076, -5.448], [-4.358, -1.532, -5.448], [-6.537, -3.076, -5.448], [-4.358, 4.62, -5.448], [-6.537, 3.076, -5.448], [-8.716, 0.0, -3.269], [-2.179, 1.532, -3.269], [-4.358, 0.0, -3.269], [-10.896, 1.532, -3.269], [0.0, 0.0, -3.269], [-6.537, 1.532, -3.269], [-8.716, -1.532, -1.09], [-10.896, -3.076, -1.09], [-4.358, -1.532, -1.09], [-6.537, -3.076, -1.09], [-4.358, 4.62, -1.09], [-6.537, 3.076, -1.09], [-8.716, 0.0, 1.09], [-2.179, 1.532, 1.09], [-4.358, 0.0, 1.09], [-10.896, 1.532, 1.09], [0.0, 0.0, 1.09], [-6.537, 1.532, 1.09], [-8.716, -1.532, 3.269], [-10.896, -3.076, 3.269], [-4.358, -1.532, 3.269], [-6.537, -3.076, 3.269], [-4.358, 4.62, 3.269], [-6.537, 3.076, 3.269], [-8.716, 0.0, 5.448], [-2.179, 1.532, 5.448], [-4.358, 0.0, 5.448], [-10.896, 1.532, 5.448], [0.0, 0.0, 5.448], [-6.537, 1.532, 5.448], [-4.345, -1.564, 7.593], [-6.516, 3.084, 7.61], [-2.222, 3.078, 7.627], [-8.734, -1.584, 7.604], [-6.523, -3.086, 7.626], [-4.365, 4.673, 7.674], [-6.51, 1.396, 9.672], [-4.326, -0.078, 9.764], [-8.719, -5.97, 9.781], [-8.707, -0.081, 9.781], [-2.248, 1.589, 9.851], [-10.799, 1.574, 9.84], [-8.218, -1.395, 11.761], [-7.104, 2.402, 11.995], [-4.109, -1.482, 12.044], [-3.858, 5.047, 12.074], [-6.737, -3.333, 12.203], [-2.639, 2.574, 12.338], [-9.749, -2.056, 13.183], [-2.617, 0.264, 13.25], [-8.946, 1.589, 13.326], [-5.418, 3.18, 13.482], [-6.963, -0.779, 13.545], [-8.175, -4.802, 13.601], [-5.4, -2.409, 14.265], [-11.078, -0.357, 14.284], [-3.958, 1.721, 14.445], [-5.087, 5.576, 14.461], [-6.664, 1.367, 14.483], [-7.946, -2.662, 14.639], [-5.016, -0.203, 15.126], [-3.439, 3.892, 15.14], [-6.43, -4.329, 15.2], [-7.85, 3.154, 15.306], [-2.016, 1.106, 15.416], [-9.232, -0.941, 15.442], [-2.297, -1.294, 16.001], [-9.565, -3.323, 16.075], [-8.112, 0.805, 16.093], [-12.39, 0.067, 16.274], [-5.135, 2.122, 16.378], [-6.559, -1.964, 16.356], [-3.562, 0.427, 17.016], [-10.826, -1.609, 17.018], [-9.373, 2.499, 17.028], [-7.685, -3.873, 17.286], [-6.224, 0.232, 17.28], [-4.778, 4.326, 17.252], [-3.218, 2.637, 17.953], [-10.476, 0.599, 17.961], [-4.65, -1.459, 17.958], [-8.941, -2.172, 18.191], [-7.492, 1.938, 18.191], [-1.671, -0.124, 18.166], [-6.331, 3.67, 18.824], [-9.245, -4.544, 18.829], [-7.792, -0.433, 18.838], [-12.055, -1.145, 19.049], [-6.258, -3.194, 19.06], [-4.787, 0.895, 19.07], [-3.225, -0.787, 19.763], [-10.497, -2.834, 19.768], [-9.051, 1.268, 19.771], [-7.358, -5.099, 20.017], [-5.904, -0.998, 20.012], [-4.442, 3.101, 20.007], [-2.884, 1.414, 20.719], [-10.163, -0.633, 20.719], [-4.342, -2.682, 20.711], [-8.612, -3.395, 20.954], [-7.16, 0.694, 20.953], [-5.691, 4.811, 20.937], [-5.996, 2.43, 21.582], [-8.908, -5.755, 21.607], [-7.457, -1.664, 21.617], [-3.02, 3.776, 21.821], [-10.292, 1.732, 21.829], [-4.476, -0.337, 21.822], [-2.89, -2.019, 22.481], [-1.452, 2.099, 22.519], [-8.728, 0.04, 22.511], [-11.386, -0.168, 22.765], [-5.573, -2.214, 22.762], [-4.12, 1.865, 22.756]]}}, {"contact_face": "(11-1)", "contact_strains_percent": [0.4, -3.0], "area_angstrom2": 80.4, "formula": "Al21Cr30Ga19P60Sb37", "electron_barrier_eV": 0.4, "hole_barrier_eV": 0.45, "interface_energy_J_per_m2": 1.32, "k_mesh": [4, 4, 1], "largest_force_eV_per_angstrom": 0.082, "relaxation_settled": true, "thickest_mixed_layer_angstrom": 1.7, "contact_atoms": 90, "contact_atoms_over_3.6_angstrom_from_the_semiconductors": 58, "structure_from_the_learned_potential": {"lattice_angstrom": [[4.358, 6.152, 0.0], [-8.716, 6.152, 0.0], [3.98, 0.925, 42.233]], "species": ["P", "P", "P", "P", "P", "P", "P", "P", "P", "P", "P", "P", "Cr", "Cr", "Cr", "Cr", "Cr", "Cr", "P", "P", "P", "P", "P", "P", "P", "Al", "Sb", "Al", "Al", "Sb", "Ga", "Sb", "Sb", "Sb", "Ga", "Ga", "Sb", "Al", "Sb", "Al", "Al", "Sb", "Ga", "Sb", "Ga", "Sb", "Sb", "Ga", "Sb", "Al", "Sb", "Al", "Sb", "Al", "Ga", "Sb", "Ga", "Sb", "Ga", "Sb", "Sb", "Al", "Sb", "Al", "Sb", "Al", "Ga", "Sb", "Ga", "Sb", "Ga", "Sb", "Sb", "Al", "Sb", "Al", "Sb", "Al", "Ga", "Sb", "Ga", "Sb", "Ga", "Sb", "Sb", "Sb", "Al", "Al", "Sb", "Al", "Ga", "Ga", "Sb", "Sb", "Sb", "Ga", "Sb", "Al", "Ga", "P", "Sb", "Al", "P", "P", "Al", "P", "P", "Cr", "Cr", "Cr", "Cr", "Cr", "Cr", "P", "P", "P", "P", "P", "P", "P", "P", "P", "P", "P", "P", "Cr", "Cr", "Cr", "Cr", "Cr", "Cr", "P", "P", "P", "P", "P", "P", "P", "P", "P", "P", "P", "P", "Cr", "Cr", "Cr", "Cr", "Cr", "Cr", "P", "P", "P", "P", "P", "P", "P", "P", "P", "P", "P", "P", "Cr", "Cr", "Cr", "Cr", "Cr", "Cr"], "cartesian_positions_angstrom": [[1.996, 7.849, -18.717], [-5.265, 9.92, -18.668], [-3.846, 5.798, -18.559], [0.503, 4.937, -18.444], [-0.932, 9.023, -18.369], [-6.73, 6.981, -18.357], [-0.8, 6.935, -17.806], [0.644, 2.873, -17.788], [-6.554, 4.908, -17.667], [3.584, 6.083, -17.514], [-2.196, 3.993, -17.476], [-3.739, 8.056, -17.41], [1.295, 6.436, -16.97], [-6.011, 8.593, -16.912], [-4.466, 4.322, -16.829], [-1.151, 2.059, -16.758], [-4.089, 10.276, -16.66], [-2.549, 6.142, -16.611], [2.376, 4.603, -16.025], [-3.294, 2.357, -15.937], [0.814, 1.616, -15.606], [-0.525, 6.032, -15.572], [-1.898, 9.99, -15.448], [-4.662, 8.788, -14.946], [-3.684, 5.253, -14.706], [-2.498, 7.794, -14.703], [-3.607, 11.614, -14.472], [1.918, 3.072, -14.127], [-2.464, 3.284, -13.975], [-0.187, 4.534, -13.568], [-4.306, 6.164, -12.353], [-2.166, 7.718, -12.033], [2.106, 7.693, -11.959], [-6.482, 7.718, -11.924], [0.026, 0.125, -11.888], [-0.065, 6.233, -11.625], [-4.35, 4.642, -10.02], [-2.172, 9.277, -9.874], [-4.367, 10.776, -9.815], [-2.198, 3.085, -9.786], [-6.511, 9.213, -9.733], [0.01, 4.568, -9.618], [-4.334, 6.103, -7.715], [-2.194, 7.724, -7.677], [4.358, 6.171, -7.62], [2.168, 7.699, -7.616], [-6.505, 7.656, -7.598], [-0.019, 6.202, -7.549], [-4.358, 4.62, -5.448], [-2.179, 9.228, -5.448], [-4.358, 10.772, -5.448], [2.179, 3.076, -5.448], [0.0, 4.62, -5.448], [-2.179, 3.076, -5.448], [-4.358, 6.152, -3.269], [-2.179, 7.684, -3.269], [4.358, 6.152, -3.269], [-6.537, 7.684, -3.269], [0.0, 6.152, -3.269], [2.179, 7.684, -3.269], [-4.358, 4.62, -1.09], [-2.179, 9.228, -1.09], [-4.358, 10.772, -1.09], [2.179, 3.076, -1.09], [0.0, 4.62, -1.09], [-2.179, 3.076, -1.09], [-4.358, 6.152, 1.09], [-2.179, 7.684, 1.09], [4.358, 6.152, 1.09], [-6.537, 7.684, 1.09], [0.0, 6.152, 1.09], [2.179, 7.684, 1.09], [-4.358, 4.62, 3.269], [-2.179, 9.228, 3.269], [-4.358, 10.772, 3.269], [2.179, 3.076, 3.269], [0.0, 4.62, 3.269], [-2.179, 3.076, 3.269], [-4.358, 6.152, 5.448], [-2.179, 7.684, 5.448], [4.358, 6.152, 5.448], [-6.537, 7.684, 5.448], [0.0, 6.152, 5.448], [2.179, 7.684, 5.448], [0.009, 4.561, 7.578], [-4.342, 10.795, 7.623], [-6.498, 9.232, 7.625], [-2.213, 3.087, 7.626], [-4.391, 4.605, 7.653], [-2.19, 9.179, 7.65], [-0.072, 0.274, 9.611], [0.063, 6.02, 9.76], [-2.126, 7.575, 9.794], [-6.44, 7.654, 9.818], [-2.296, 1.653, 9.869], [-4.282, 6.004, 9.948], [-4.256, 10.821, 11.546], [-2.052, 9.309, 11.815], [0.191, 4.86, 11.913], [-4.476, 4.555, 11.913], [-6.46, 9.173, 12.308], [-3.025, 2.623, 12.342], [0.308, 6.812, 13.276], [-1.284, 3.852, 13.511], [-5.735, 5.783, 13.567], [-2.868, 8.055, 13.625], [-4.303, 12.167, 13.678], [-3.468, 4.319, 14.408], [-5.062, 8.289, 14.419], [2.221, 6.333, 14.492], [-3.186, 10.227, 14.597], [-1.686, 6.138, 14.598], [-0.334, 1.936, 14.675], [-5.466, 10.486, 15.153], [-3.97, 6.415, 15.206], [-2.556, 2.35, 15.276], [-1.054, 9.764, 15.274], [-6.932, 7.659, 15.424], [0.359, 5.592, 15.495], [-0.927, 7.69, 16.082], [0.527, 3.497, 16.106], [-6.732, 5.56, 16.132], [-3.833, 8.788, 16.361], [-2.354, 4.684, 16.397], [3.426, 6.714, 16.443], [1.144, 7.093, 17.087], [-4.638, 5.043, 17.084], [-6.117, 9.123, 17.092], [-1.272, 2.751, 17.353], [-2.708, 6.88, 17.325], [-4.182, 10.951, 17.34], [2.263, 5.148, 18.029], [-3.55, 3.12, 18.029], [-4.988, 7.21, 18.017], [0.794, 2.24, 18.27], [-0.663, 6.359, 18.26], [-2.099, 10.444, 18.255], [-1.952, 8.373, 18.906], [-7.762, 6.311, 18.898], [-0.506, 4.279, 18.907], [-3.428, 5.451, 19.137], [-4.879, 9.54, 19.129], [2.37, 7.498, 19.147], [0.098, 7.861, 19.865], [-5.702, 5.802, 19.853], [1.553, 3.752, 19.852], [-2.324, 3.542, 20.113], [-3.767, 7.636, 20.101], [3.487, 5.583, 20.095], [1.2, 5.948, 20.824], [-4.589, 3.896, 20.835], [-6.044, 7.991, 20.804], [-0.269, 3.03, 21.052], [-1.712, 7.123, 21.07], [-3.164, 11.218, 21.042], [-3.006, 9.143, 21.688], [-0.112, 0.946, 21.657], [-1.565, 5.051, 21.713], [-4.473, 6.227, 21.93], [2.776, 4.175, 21.904], [1.313, 8.282, 21.948], [-0.954, 8.638, 22.648], [-6.759, 6.587, 22.587], [0.5, 4.531, 22.626], [-3.371, 4.314, 22.912], [-4.82, 8.409, 22.85], [2.424, 6.362, 22.848]]}, "structure_relaxed_in_r2scan": {"lattice_angstrom": [[4.358, 6.152, 0.0], [-8.716, 6.152, 0.0], [3.994, 0.884, 42.177]], "species": ["P", "P", "P", "P", "P", "P", "P", "P", "P", "P", "P", "P", "Cr", "Cr", "Cr", "Cr", "Cr", "Cr", "P", "P", "P", "P", "P", "P", "P", "Al", "Sb", "Al", "Al", "Sb", "Ga", "Sb", "Sb", "Sb", "Ga", "Ga", "Sb", "Al", "Sb", "Al", "Al", "Sb", "Ga", "Sb", "Ga", "Sb", "Sb", "Ga", "Sb", "Al", "Sb", "Al", "Sb", "Al", "Ga", "Sb", "Ga", "Sb", "Ga", "Sb", "Sb", "Al", "Sb", "Al", "Sb", "Al", "Ga", "Sb", "Ga", "Sb", "Ga", "Sb", "Sb", "Al", "Sb", "Al", "Sb", "Al", "Ga", "Sb", "Ga", "Sb", "Ga", "Sb", "Sb", "Sb", "Al", "Al", "Sb", "Al", "Ga", "Ga", "Sb", "Sb", "Sb", "Ga", "Sb", "Al", "Ga", "P", "Sb", "Al", "P", "P", "Al", "P", "P", "Cr", "Cr", "Cr", "Cr", "Cr", "Cr", "P", "P", "P", "P", "P", "P", "P", "P", "P", "P", "P", "P", "Cr", "Cr", "Cr", "Cr", "Cr", "Cr", "P", "P", "P", "P", "P", "P", "P", "P", "P", "P", "P", "P", "Cr", "Cr", "Cr", "Cr", "Cr", "Cr", "P", "P", "P", "P", "P", "P", "P", "P", "P", "P", "P", "P", "Cr", "Cr", "Cr", "Cr", "Cr", "Cr"], "cartesian_positions_angstrom": [[1.997, 7.818, -18.754], [-5.262, 9.9, -18.644], [-3.824, 5.772, -18.563], [0.514, 4.915, -18.436], [-0.918, 9.035, -18.348], [-6.719, 6.993, -18.34], [-0.775, 6.933, -17.798], [0.682, 2.867, -17.751], [-6.52, 4.908, -17.646], [3.605, 6.075, -17.54], [-2.151, 3.998, -17.491], [-3.719, 8.06, -17.373], [1.322, 6.431, -16.974], [-5.997, 8.583, -16.847], [-4.418, 4.331, -16.808], [-1.157, 2.033, -16.794], [-4.049, 10.273, -16.691], [-2.556, 6.155, -16.605], [2.423, 4.657, -16.014], [-3.249, 2.364, -15.936], [0.794, 1.583, -15.615], [-0.513, 6.053, -15.601], [-1.896, 9.99, -15.479], [-4.586, 8.83, -14.864], [-3.713, 5.3, -14.66], [-2.454, 7.79, -14.674], [-3.67, 11.527, -14.439], [1.946, 3.051, -14.15], [-2.482, 3.36, -13.956], [-0.156, 4.515, -13.591], [-4.36, 6.162, -12.363], [-2.184, 7.682, -12.003], [2.085, 7.708, -11.966], [-6.534, 7.718, -11.926], [-0.013, 0.116, -11.894], [-0.061, 6.213, -11.631], [-4.369, 4.648, -10.018], [-2.185, 9.271, -9.869], [-4.385, 10.779, -9.812], [-2.217, 3.074, -9.782], [-6.536, 9.215, -9.733], [-0.011, 4.569, -9.618], [-4.344, 6.103, -7.718], [-2.198, 7.715, -7.672], [4.35, 6.164, -7.624], [2.161, 7.686, -7.61], [-6.515, 7.651, -7.599], [-0.023, 6.188, -7.553], [-4.358, 4.62, -5.448], [-2.179, 9.228, -5.448], [-4.358, 10.772, -5.448], [2.179, 3.076, -5.448], [0.0, 4.62, -5.448], [-2.179, 3.076, -5.448], [-4.358, 6.152, -3.269], [-2.179, 7.684, -3.269], [4.358, 6.152, -3.269], [-6.537, 7.684, -3.269], [0.0, 6.152, -3.269], [2.179, 7.684, -3.269], [-4.358, 4.62, -1.09], [-2.179, 9.228, -1.09], [-4.358, 10.772, -1.09], [2.179, 3.076, -1.09], [0.0, 4.62, -1.09], [-2.179, 3.076, -1.09], [-4.358, 6.152, 1.09], [-2.179, 7.684, 1.09], [4.358, 6.152, 1.09], [-6.537, 7.684, 1.09], [0.0, 6.152, 1.09], [2.179, 7.684, 1.09], [-4.358, 4.62, 3.269], [-2.179, 9.228, 3.269], [-4.358, 10.772, 3.269], [2.179, 3.076, 3.269], [0.0, 4.62, 3.269], [-2.179, 3.076, 3.269], [-4.358, 6.152, 5.448], [-2.179, 7.684, 5.448], [4.358, 6.152, 5.448], [-6.537, 7.684, 5.448], [0.0, 6.152, 5.448], [2.179, 7.684, 5.448], [-0.006, 4.589, 7.586], [-4.346, 10.819, 7.612], [-6.511, 9.261, 7.609], [-2.216, 3.082, 7.65], [-4.387, 4.619, 7.659], [-2.195, 9.189, 7.655], [-0.067, 0.288, 9.61], [0.061, 6.041, 9.794], [-2.137, 7.58, 9.799], [-6.433, 7.67, 9.776], [-2.292, 1.682, 9.932], [-4.302, 6.01, 9.959], [-4.304, 10.821, 11.523], [-2.083, 9.342, 11.807], [0.258, 4.782, 11.904], [-4.514, 4.592, 11.936], [-6.448, 9.094, 12.283], [-3.041, 2.643, 12.44], [0.322, 6.773, 13.28], [-1.264, 3.906, 13.513], [-5.724, 5.799, 13.605], [-2.892, 8.074, 13.63], [-4.33, 12.195, 13.658], [-3.465, 4.333, 14.402], [-5.114, 8.286, 14.444], [2.234, 6.347, 14.502], [-3.224, 10.25, 14.593], [-1.699, 6.17, 14.585], [-0.335, 1.997, 14.659], [-5.492, 10.47, 15.122], [-3.944, 6.441, 15.212], [-2.556, 2.346, 15.248], [-1.073, 9.766, 15.266], [-6.973, 7.648, 15.462], [0.349, 5.612, 15.473], [-0.926, 7.701, 16.088], [0.526, 3.517, 16.125], [-6.741, 5.546, 16.125], [-3.866, 8.791, 16.367], [-2.37, 4.718, 16.433], [3.408, 6.762, 16.468], [1.131, 7.1, 17.1], [-4.66, 5.038, 17.079], [-6.121, 9.12, 17.099], [-1.28, 2.785, 17.369], [-2.717, 6.889, 17.334], [-4.204, 10.97, 17.337], [2.248, 5.148, 18.032], [-3.563, 3.116, 18.02], [-5.004, 7.191, 18.016], [0.769, 2.236, 18.262], [-0.686, 6.352, 18.243], [-2.13, 10.438, 18.234], [-1.934, 8.375, 18.903], [-7.747, 6.307, 18.888], [-0.485, 4.283, 18.913], [-3.425, 5.455, 19.129], [-4.883, 9.543, 19.127], [2.371, 7.5, 19.143], [0.108, 7.834, 19.843], [-5.697, 5.779, 19.83], [1.559, 3.728, 19.839], [-2.315, 3.536, 20.093], [-3.752, 7.63, 20.084], [3.498, 5.574, 20.073], [1.213, 5.911, 20.796], [-4.58, 3.861, 20.795], [-6.034, 7.958, 20.77], [-0.271, 2.993, 21.024], [-1.705, 7.092, 21.031], [-3.164, 11.181, 21.001], [-2.955, 9.115, 21.67], [-0.074, 0.91, 21.632], [-1.527, 5.022, 21.692], [-4.439, 6.214, 21.887], [2.815, 4.149, 21.865], [1.356, 8.273, 21.904], [-0.902, 8.588, 22.605], [-6.734, 6.539, 22.54], [0.533, 4.476, 22.586], [-3.348, 4.289, 22.862], [-4.778, 8.382, 22.805], [2.448, 6.328, 22.808]]}}], "notes_on_the_results": {"notes": ["at electron barriers under 0.15 eV the Fermi level is inside r²SCAN's own conduction band, whose electrons may hold the barrier up", "in 1 of its 4 cells the two crystals have mixed, so the interface isn't abrupt: the barrier there is that of the mixed layer found, and not of the contact's own crystal and face, and the interface energy includes the heat of that reaction, as far as this thin cell and short search let it go", "the search could add or remove atoms at the chemical potentials given, as if from a reservoir, and the interface energy includes what that gained; had the two crystals been their only source, with pure elements left over or the alloy's proportions shifted, the same cells would give 1.26 J/m², or less if those elements reacted in turn"]}, "run_times": ["structure search with the learned potential PET-MAD, 6 runs (112 to 211 atoms): 541 to 1,191 s each on 16 vCPUs (AMD EPYC).", "r²SCAN relaxation in our DFT code, 4 runs (112 to 167 atoms): 107 to 220 s each on 16 vCPUs (AMD EPYC, Intel Xeon).", "r²SCAN single point in our DFT code (120 atoms): 361 s on 16 vCPUs (AMD EPYC).", "r²SCAN single point in our DFT code, 2 runs (112 to 161 atoms): 102 to 217 s each on 16 vCPUs (AMD EPYC).", "r²SCAN single point in our DFT code (167 atoms): 156 s on 60 vCPUs (AMD EPYC)."]}